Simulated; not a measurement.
{"formula": "K3EuGe2O7", "space_group": "P6_3/mmc", "property": "magnetic ground state among collinear orders", "method": {"name": "r²SCAN", "program": "dft", "known_error": "On compounds whose moments are Eu's in our tests, it told rightly whether a magnet has a net moment or is an antiferromagnet in 40 of 65, gave a net moment to 25 of the 51 antiferromagnets, and gave moments to all 6 that have no magnetic order. Its competing phases and elements may have used any of our builds. Put on one zero, their energies agreed within 0.13 meV per atom in nine of ten, but about one magnetic run in fifty ended in another state."}, "notes": ["The moments are spins alone, and a site's is that within a sphere whose radius is about 0.4 of its atom's shortest bond.", "r²SCAN puts Eu's filled 4f levels too high, which narrows the gap of a compound of divalent Eu or closes it, and its volume can be 5% too small. It also binds trivalent Eu too weakly, by about 0.6 eV for each Eu atom beyond its usual error, in our test against measurement.", "Beside the open 4f shell of trivalent Ce, Eu or Yb, the gap in r²SCAN usually opens at the 4f levels, and was 4 to 8 times too narrow in our tests on five oxides."], "caution": "Some of these results are doubtful; see the notes after them.", "values": {"magnetic_order": "ferromagnetic", "kind_of_order_is_decided_in_this_method": false, "net_moment_μB_per_formula_unit": 6.0, "magnetisation_T": 0.3, "site_moments_μB": {"Eu": 5.92}, "list_of_orders": [{"order": "spins opposed in 2/3 of the Eu–Eu pairs at 6.00 Å and all at 7.42 Å", "energy_meV_per_magnetic_atom": -0.1}, {"order": "spins opposed in 2/3 of the Eu–Eu pairs at 6.00 Å and half at 7.42 Å", "energy_meV_per_magnetic_atom": -0.1}, {"order": "spins opposed in 2/3 of the Eu–Eu pairs at 6.00 Å and none at 7.42 Å", "energy_meV_per_magnetic_atom": -0.1}, {"order": "parallel spins", "energy_meV_per_magnetic_atom": 0}]}, "structure": {"cell": {"a": 5.996, "c": 14.838}, "sites": [["K", "2b", 0, 0, 0.25], ["K", "4f", "1/3", "2/3", 0.5837], ["Eu", "2a", 0, 0, 0], ["Ge", "4f", "1/3", "2/3", 0.1311], ["O", "2c", "1/3", "2/3", 0.25], ["O", "12k", 0.1742, 0.3484, 0.0948]], "relaxed_in": "r²SCAN", "starting_structure": "a guess, made by putting other elements into another crystal's structure, and relaxing or resizing it with learned potentials"}, "ground_state": {"method": "r²SCAN", "program": "dft", "energy_above_hull_meV_per_atom": 0}, "notes_on_the_results": {"notes": ["By their coarse meshes of k-points, the list's energies can be several meV off.", "The lowest orders that were compared lie within 1 meV per magnetic atom of each other, so in this method the crystal would order only below about 10 K, if at all, unless other pairs of spins couple more strongly.", "Its Eu has a moment of about 6 μB, which marks it as trivalent, or nearly so. The real trivalent ion has no moment in its ground state, since its orbital moment, which is left out here, cancels its spin. r²SCAN also puts its one empty majority-spin 4f level at or just above the Fermi level, which closes any real gap or makes it far too narrow.", "The magnetic order is undecided, since the lowest states are too close to rank with confidence. One of them has opposed spins and no net moment, and the values are for another.", "No state is clearly lower than this one, of those found from six collinear starts. The list's distances and energies, per Eu, are from rougher runs with fewer k-points, on the structure relaxed from parallel spins. With the full k-points, and relaxed only where that promised a gain, the best other state lies 0.1 meV per Eu lower. That is so slight that parallel spins are shown by convention. The gap depends on the order: in r²SCAN and on the same k-points, another state, with opposed spins and no net moment, has a gap that is 0.08 eV wider. The list leaves out further states, from +0.1 up."]}}